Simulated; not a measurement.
{"formula": "Zr3Te2", "space_group": "I4/mmm", "property": "electric field gradients and quadrupole couplings", "method": {"name": "r²SCAN+rVV10", "program": "dft", "known_error": "In our tests on 74 crystals, 83 quadrupole couplings of various elements lay typically 10% from the measured ones, and within 25% four times in five, though small ones can be far off."}, "notes": ["The gradients are for atoms at rest. Vzz is the tensor's principal value of largest size. A coupling is the size of eQVzz/h, for the isotope's tabulated quadrupole moment Q (Stone, IAEA, INDC(NDS)-0833, 2021). A site's number counts its element's sites in the structure's order.", "Spin–orbit coupling is left out, which can move the gradients at and beside Te. In our tests it moved some heavy elements' by next to nothing, and Bi's in Bi₂Se₃ by over half."], "caution": "Some of these results are doubtful; see the notes after them.", "structure": {"cell": {"a": 3.754, "c": 18.174}, "sites": [["Zr", "2a", 0, 0, 0], ["Zr", "4e", 0, 0, 0.4018], ["Te", "4e", 0, 0, 0.1668]], "relaxed_in": "r²SCAN+rVV10", "starting_structure": "a calculated one from the Alexandria database"}, "values": {"sites": {"Zr1": {"Vzz_1e21_V_per_m2": 7.98, "asymmetry": 0.0, "Vzz_axis": "along c (towards a neighbouring Te)", "isotope": "91Zr", "quadrupole_coupling_size_MHz": 34.0, "highest_NQR_line_MHz": 10.2}, "Zr2": {"Vzz_1e21_V_per_m2": 4.05, "asymmetry": 0.0, "Vzz_axis": "along c", "isotope": "91Zr", "quadrupole_coupling_size_MHz": 17.2, "highest_NQR_line_MHz": 5.17}, "Te": {"Vzz_1e21_V_per_m2": 5.75, "asymmetry": 0.0}}}, "ground_state": {"method": "r²SCAN+rVV10", "program": "dft", "energy_above_hull_meV_per_atom": 43, "magnetic_order": "none"}, "notes_on_the_results": {"notes": ["At Te, a coarser mesh of k-points may change the gradient by up to a quarter, or by 0.04 × 10²¹ V/m² where it is small."]}, "run_times": {"this_property": ["r²SCAN+rVV10 single point with electric field gradients (5 atoms, 3,125 k-points): 8 s on 16 vCPUs (AMD EPYC).", "r²SCAN+rVV10 single point with electric field gradients (5 atoms, 1,600 k-points): 14 s on 4 vCPUs (AMD EPYC).", "Together these used 3.1 vCPU-minutes."]}}